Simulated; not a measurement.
{"formula": "MnIrZn4", "space_group": "Cmcm", "property": "electric field gradients and quadrupole couplings", "method": {"name": "r²SCAN", "program": "dft", "known_error": "These runs use the DFT code's usual PAW data, as the ground state did."}, "notes": ["The gradients are for atoms at rest. Vzz is the tensor's principal value of largest size. A coupling is the size of eQVzz/h, for the isotope's tabulated quadrupole moment Q (Stone, IAEA, INDC(NDS)-0833, 2021). A site's number counts its element's sites in the structure's order.", "Spin–orbit coupling is left out, which can move the gradients at and beside Ir. In our tests it moved some heavy elements' by next to nothing, and Bi's in Bi₂Se₃ by over half.", "The gradients are those of the magnetic state, whose order, uneven filling of the orbitals or slight distortion can give a site a gradient or an asymmetry that the structure's symmetry forbids. Where it makes a site's atoms differ, the largest is given. An NQR line leaves out the hyperfine field of that order, which would split it.", "The remaining notes are on the crystal's structure and ground state.", "r²SCAN can give a metal moments that are too large, or that the real one lacks, and can choose the wrong order."], "caution": "Some of these results are doubtful; see the notes after them.", "structure": {"cell": {"a": 5.349, "b": 14.614, "c": 4.228}, "sites": [["Mn", "4c", 0, 0.1204, 0.25], ["Ir", "4c", 0, 0.6296, 0.25], ["Zn", "8g", 0.2384, 0.4583, 0.25], ["Zn", "8g", 0.2478, 0.2922, 0.25]], "relaxed_in": "r²SCAN", "starting_structure": "a calculated one from the Alexandria database"}, "values": {"sites": {"Mn": {"Vzz_1e21_V_per_m2": -8.63, "asymmetry": 0.17, "isotope": "55Mn", "quadrupole_coupling_size_MHz": 68.9, "highest_NQR_line_MHz": 20.5}, "Ir": {"Vzz_1e21_V_per_m2": -13.4, "asymmetry": 0.04, "Vzz_axis": "along a (towards a neighbouring Mn)", "isotope": "191Ir", "quadrupole_coupling_size_MHz": 265, "highest_NQR_line_MHz": 132}, "Zn1": {"Vzz_1e21_V_per_m2": 3.23, "asymmetry": 0.1, "isotope": "67Zn", "quadrupole_coupling_size_MHz": 9.54, "highest_NQR_line_MHz": 2.86}, "Zn2": {"Vzz_1e21_V_per_m2": 5.25, "asymmetry": 0.26, "isotope": "67Zn", "quadrupole_coupling_size_MHz": 15.5, "highest_NQR_line_MHz": 4.59}}}, "ground_state": {"method": "r²SCAN", "program": "dft", "energy_above_hull_meV_per_atom": 7, "magnetic_order": "antiferromagnetic"}, "notes_on_the_results": {"notes": ["By Löwdin's projections in the DFT code, Ir's d orbitals hold 8.53 electrons, and dxy + dx²−y² − (dxz + dyz)/2 − dz² is +0.13, with z along the axis of Vzz. These counts move charge from anions to cations, so they compare only between sites with like neighbours, and to about 0.03 electron. A positive imbalance makes Vzz more positive, but uneven p orbitals, which aren't counted, often outweigh it.", "The gradient at Ir is less sure than the known error says.", "At Mn, Zn1 and Zn2, a coarser mesh of k-points may change the gradient by up to a quarter, or by 0.04 × 10²¹ V/m² where it is small."]}, "run_times": {"this_property": ["r²SCAN single point with electric field gradients (24 atoms, 576 k-points, spin-polarised): 3.9 min on 16 vCPUs (Intel Xeon).", "r²SCAN single point with electric field gradients on a coarser k-mesh as a check (24 atoms, 280 k-points, spin-polarised): 3.2 min on 16 vCPUs (Intel Xeon).", "r²SCAN single point (24 atoms, 280 k-points, spin-polarised): 5.5 min on 16 vCPUs (Intel Xeon).", "Together these used 3.4 vCPU-hours."]}}